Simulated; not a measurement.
{"formula": "CaTiGe2O7", "space_group": "C2", "property": "relaxed structure and formation energy", "method": {"name": "r²SCAN", "program": "dft", "known_error": "On oxides and halides in our tests, it missed measured formation enthalpies by 0.07 eV per atom and volumes by 1% on average. Its competing phases and elements may have used any of our builds. Put on one zero, their energies agreed within 0.13 meV per atom in nine of ten, but about one magnetic run in fifty ended in another state."}, "notes": ["A learned potential took the relaxation's first steps, and DFT finished it. No distortion of lower symmetry was looked for, except any that an order of spins or orbitals brings, so the crystal may be unstable against one.", "The hull is built from a list of measured and predicted phases of these elements, in the same method. Most of those were relaxed by a learned potential and then loosely by DFT, which in a few left the potential's cell as it was.", "In our tests the cohesive energies of 22 transition metals missed by 0.4 eV per atom on average, and a compound carries its elements' errors in proportion.", "A label such as O1 counts that element's sites, in the structure's order.", "The formation energy is relative to fcc Ca, ω-Ti (lower in r²SCAN than its usual form), diamond Ge and O₂ molecules.", "Our list of phases has no other structure of this formula, so none was compared.", "In a wide-gap oxide of Ti, V, Nb, Ta, Mo or W, the gap in r²SCAN is typically 0 to 15% below the measured edge of absorption, by our tests."], "caution": "Some of these results are doubtful; see the notes after them.", "structure": {"cell": {"a": 6.869, "b": 8.44, "c": 4.776, "beta": 100.44}, "sites": [["Ca", "2a", 0, 0, 0], ["Ti", "2a", 0, 0.5968, 0], ["Ge", "4c", 0.2222, 0.2732, 0.4259], ["O", "2b", 0, 0.1869, 0.5], ["O", "4c", 0.1097, 0.7848, 0.2598], ["O", "4c", 0.1705, 0.4493, 0.2317], ["O", "4c", 0.2182, 0.6253, 0.8014]], "relaxed_in": "r²SCAN", "before_relaxation": {"source": "a calculated one from the Alexandria database", "space_group": "C2", "cell": {"a": 6.928, "b": 8.566, "c": 4.832, "beta": 100.66}, "sites": [["Ca", "2a", 0, 0, 0], ["Ti", "2a", 0, 0.5984, 0], ["Ge", "4c", 0.2219, 0.2755, 0.4241], ["O", "2b", 0, 0.1886, 0.5], ["O", "4c", 0.1084, 0.787, 0.2621], ["O", "4c", 0.1684, 0.452, 0.2319], ["O", "4c", 0.2207, 0.6291, 0.8069]]}}, "values": {"formation_energy_eV_per_atom": -2.549, "energy_above_hull_meV_per_atom": 29, "cohesive_energy_eV_per_atom": 5.68, "band_gap_eV": 3.61, "gap_is_direct": false, "least_direct_gap_eV": 3.65, "density_g_per_cm3": 4.21, "volume_Å3_per_atom": 12.38, "magnetic_order": "none", "dimensions_of_bonding": 3, "is_polar": true, "nearest_neighbours_Å": {"Ge–O": 1.72, "Ti–O": 1.92, "Ca–O": 2.25}, "neighbours": {"Ca": "8 O (4 at 2.25 to 2.26 and 4 at 2.73 to 2.86 Å)", "Ti": "6 O (2 at 1.92, 2 at 1.93 and 2 at 2.07 Å) [TiO₆ octahedron, angles 80 to 104°]", "Ge": "4 O (1 at 1.72, 2 at 1.75 and 1 at 1.78 Å) [GeO₄ tetrahedron, angles 98 to 117°]", "O1": "2 Ge at 1.78 Å (132° apart) and 2 Ca at 2.86 Å", "O2 and O4": "1 Ge at 1.72 to 1.75 Å, 1 Ti at 1.93 to 2.07 Å and 1 Ca at 2.25 to 2.26 Å", "O3": "1 Ge at 1.75 Å, 1 Ti at 1.92 Å (Ge–O–Ti 154°) and 1 Ca at 2.73 Å"}, "shortest_distances_of_other_pairs_Å": {"Ge–Ge": 3.26, "Ca–Ge": 3.26, "Ti–Ge": 3.38, "Ca–Ti": 3.4}, "lowest_mixture_of_other_formulas": [{"formula": "CaTiGeO5", "space_group": "C2/c", "share_of_atoms": 0.727, "formation_energy_eV_per_atom": -2.863, "structure_is_from": "the Materials Project"}, {"formula": "GeO2", "space_group": "P4_2/mnm", "share_of_atoms": 0.273, "formation_energy_eV_per_atom": -1.818, "structure_is_from": "the Materials Project"}], "energy_above_that_mixture_meV_per_atom": 29}, "notes_on_the_results": {"notes": ["In a separate calculation of its elastic constants at 0 K, a strain lowered the structure's energy, so it came out mechanically unstable. These values are for it undistorted.", "Through its 8 O, Ca shares edges with 3 Ti and 2 Ge, and corners with 2 Ca and 6 Ge. Through its 6 O, Ti shares edges with 3 Ca, and corners with 6 Ge. Through its 4 O, Ge shares an edge with 1 Ca, and corners with 3 Ca, 3 Ti and 1 Ge (Ge–O–Ge 132°).", "No moments survive from a start with parallel spins.", "The band gap is indirect, from Γ to a point near k = (0.46, 0, −0.56). The least direct gap lies at Γ. Here k is in the reciprocal axes of the conventional cell."]}, "run_times": {"relaxation_and_ground_state": ["The learned potential PET-MAD, first guess at the structure, which DFT may not use (11 atoms): 12 s on 4 vCPUs (AMD EPYC).", "r²SCAN single point, 2 runs (11 atoms): 22 s (75 k-points, spin-polarised) and 31 s (288 k-points) on 4 vCPUs (AMD EPYC).", "r²SCAN relaxation (11 atoms, 75 k-points, 6 steps): 18 s on 4 vCPUs (AMD EPYC).", "r²SCAN single point with band energies (11 atoms, 75 k-points, bands at 146 k-points): 11 s on 16 vCPUs (AMD EPYC).", "r²SCAN single point with band energies (11 atoms, 75 k-points, bands at 16 k-points): 11 s on 4 vCPUs (AMD EPYC).", "Together these used 9.2 vCPU-minutes."]}}